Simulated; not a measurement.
{"formula": "TaCl3", "space_group": "C2/m", "property": "relaxed structure and ground state", "method": {"name": "LAK", "program": "VASP 6.6.1", "in_general": "The crystal is relaxed with density functional theory in VASP, a plane-wave PAW code, using LAK, a meta-GGA functional, with spin. DFT starts from a learned potential's guess (PET-MAD or PET-OMat) where that lies near the starting structure, and from the starting structure too where the guess goes far. A few collinear magnetic orders are tried wherever a moment survives, and the relaxation keeps the starting symmetry unless such an order lowers it. All this is at 0 K, for perfectly ordered crystals, without zero-point energy, spin–orbit coupling, a Hubbard U or long-range dispersion forces. VASP gives the energies, forces and stresses, and our own optimiser moves the atoms and the cell, with the stress corrected for the finite cutoff.", "caveats": ["We have no measured structure of TaCl₃. This layered one is hypothetical, and may not be the solid that was measured."]}, "caution": "Some of these results are doubtful; see the notes after them.", "values": {"volume_Å3_per_atom": 24.05, "density_g_per_cm3": 4.96, "formation_energy_eV_per_atom": -1.526, "band_gap_eV": 0.72, "least_direct_gap_eV": 0.75, "magnetic_order": "antiferromagnetic", "net_spin_moment_μB_per_formula_unit": 0.0, "largest_atomic_spin_moment_μB": 0.35}, "structure": {"cell": {"a": 6.262, "b": 9.99, "c": 6.419, "beta": 106.63}, "sites": [["Ta", "4g", 0, 0.1329, 0], ["Cl", "4i", 0.2537, 0, 0.2798], ["Cl", "8j", 0.2398, 0.3301, 0.2211]], "relaxed_in": "LAK", "starting_structure": "a calculated one from the Alexandria database", "before_relaxation": {"space_group": "C2/m", "cell": {"a": 6.27, "b": 9.908, "c": 7.111, "beta": 105.27}, "sites": [["Ta", "4g", 0, 0.1333, 0], ["Cl", "4i", 0.2424, 0, 0.2536], ["Cl", "8j", 0.2338, 0.3306, 0.1957]]}}, "notes_on_the_results": {"notes": ["Relaxed TaCl₃: space group C2/m, 8 atoms in the primitive cell, 24.05 Å³ per atom, 4.96 g/cm³", "Neighbours: Ta has 6 Cl (2 at 2.42, 2 at 2.48 and 2 at 2.63 Å) and 1 Ta at 2.65 Å [TaCl₆ octahedron, angles 80 to 114°]. Cl1 has 2 Ta at 2.42 Å (66° apart). Cl2 has 2 Ta at 2.48 and 2.63 Å (100° apart).", "The strongest bonds, judged by their lengths, form layers, and the shortest contact between those is Cl–Cl at 3.54 Å.", "This relaxation began from a learned potential's guess, far from the starting structure, from which the calculation couldn't be completed.", "Formation energy: −1.526 eV per atom, from bcc Ta (space group Im-3m) and Cl₂ molecules.", "Magnetism: antiferromagnetic, with no net moment. Spins are opposed in all of the Ta–Ta pairs at 2.65 Å. The spins form alternating (120) layers, 1.9 Å apart. The moments within atomic spheres, whose radii are about 0.4 of each atom's shortest bond and so grow with it, are Ta ±0.35 μB.", "This is the lowest state found from 14 collinear starts (two more did not converge). On the structure relaxed from parallel spins, rougher runs with fewer k-points give the states these energies in meV per Ta, by the share of Ta–Ta pairs that are opposed: all at 2.61 Å, none at 3.93 Å and all at 6.42 Å (0.2 μB on Ta), −2.3; this order (all at 2.61 Å, none at 3.93 Å and none at 6.42 Å), −2.3; all at 2.61 Å, all at 3.93 Å and none at 6.42 Å (0.2 μB on Ta), −1.6; all at 2.61 Å, half at 3.93 Å and half at 6.42 Å (0.2 μB on Ta), −1.5; no moments, 0. With each relaxed and with the full k-points, this state lies 7.1 meV per Ta below the state without moments.", "Band gap (LAK): 0.72 eV, indirect. The least direct gap is 0.75 eV. That is in the zone of the magnetic cell, which is twice as large as the crystal's primitive cell and folds its bands."]}, "run_times": {"this_calculation": ["The learned potential PET-MAD, first guess at the structure, which DFT may not use (8 atoms): 10 s on 4 vCPUs (AMD EPYC).", "VASP, LAK single point, 16 runs: from 43 s (8 atoms, 45 k-points, light settings) to 29 min (16 atoms, 30 k-points, spin-polarised, light settings) on 4 vCPUs, summing to 99 min.", "VASP, LAK single point, 5 runs (spin-polarised, light settings): from 4.6 min (16 atoms, 24 k-points) to 31 min (32 atoms, 15 k-points) on 16 vCPUs, summing to 58 min.", "The learned potential PET-OMat, finite-difference Hessian to precondition DFT's relaxation, 7 runs: from 9 s (16 atoms) to 11 s (8 atoms) on 4 vCPUs (AMD EPYC), summing to 71 s.", "VASP, LAK relaxation, 6 runs: from 3.1 min (8 atoms, 60 k-points, 5 steps) to 38 min (16 atoms, 36 k-points, spin-polarised, 5 steps) on 16 vCPUs, summing to 97 min.", "VASP, LAK single point, with its SCF unconverged, 2 runs (8 atoms, 24 k-points, spin-polarised, light settings): 4.2 to 5.4 min each on 4 vCPUs.", "VASP, LAK single point, with its SCF unconverged, 2 runs (16 atoms, 32 k-points, spin-polarised, light settings): 19 to 24 min each on 16 vCPUs (AMD EPYC).", "VASP, check of an input that wasn't run, unfinished: 2 s on 4 vCPUs (Intel Xeon).", "VASP, check of an input that wasn't run, unfinished, 2 runs: 2 s each on 16 vCPUs (AMD EPYC).", "VASP, LAK relaxation, with its SCF unconverged, 2 runs (8 atoms, 5×5×5 k-mesh, spin-polarised): 4.5 to 5.8 min each on 16 vCPUs.", "VASP, LAK single point with band energies (16 atoms, 64 k-points, bands at 166 k-points, spin-polarised): 43 min on 16 vCPUs (AMD EPYC).", "Together these used 74 vCPU-hours."]}}